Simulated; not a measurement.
{"series": "Permittivity and gap: anatase TiO₂ with 1 Y for Ti in 8 formula units, made neutral, in the lowest arrangement found, stress-free", "what_changes": "what makes it neutral", "about": "These values are gathered from the members' own records, and the series may have further members that aren't given here. A pair of members is compared in the methods that have both. The methods disagree on it if two put it in opposite orders, each by more than any stated margin, and it's otherwise too close to tell if one is within that margin. Signs are counted likewise. A percentage is null where the mean size is within the margin. Agreement between methods doesn't show that they're right.", "quantities": [{"quantity": "1000 over the mean static permittivity", "methods_and_checks": ["DFT in VASP at 0 K, in small ordered cells, from structures that the learned potential PET-MAD proposed. Each functional has its own relaxations. A ferroelectric cell's permittivity is that of one frozen domain. So a dopant or strain that makes it more polar can lower it here, and yet raise it at room temperature, by bringing the Curie point nearer. No such permittivity has a check against measurements. Of the checks against measurements that bear on such cells, r²SCAN+rVV10 passed 1 and missed 3, as the members' records say. It missed the check of changes with doping and alloying. A doped cell is one arrangement in one shape of cell, either of which can decide the sign of a change."], "members": [{"member": "1 Cl for O", "note": "By formal charges, its ions' shifts give a polarisation in µC/cm² of 7.2 in r²SCAN+rVV10, 6.6 in PBEsol and 8.6 in the LDA. Its own record lists a doubt.", "r²SCAN+rVV10": 10.8, "PBEsol": 16.3}, {"member": "1 F for O", "note": "By formal charges, its ions' shifts give a polarisation in µC/cm² of 5.1 in r²SCAN+rVV10, 5.2 in PBEsol and 5.8 in the LDA. Its own record lists a doubt.", "r²SCAN+rVV10": 9.1, "PBEsol": 6.3}, {"member": "1 P for Ti", "note": "As the cell repeats, its added Y and P atoms form endless sheets of sites under 4 Å apart. By formal charges, its ions' shifts give a polarisation in µC/cm² of 6.3 in r²SCAN+rVV10, 6.2 in PBEsol and 4.3 in the LDA. Its own record lists a doubt.", "r²SCAN+rVV10": 39.6, "PBEsol": 38.1}, {"member": "1 Sb for Ti", "note": "By formal charges, its ions' shifts give a polarisation in µC/cm² of 6.6 in r²SCAN+rVV10, 6.5 in PBEsol and 6.6 in the LDA. Its own record lists a doubt.", "r²SCAN+rVV10": 24.9, "PBEsol": 25.6}, {"member": "1 Ta for Ti", "note": "By formal charges, its ions' shifts give a polarisation in µC/cm² of 5.1 in r²SCAN+rVV10, 5 in PBEsol and 4.9 in the LDA. Its own record lists a doubt.", "r²SCAN+rVV10": 22.5, "PBEsol": 21.3}, {"member": "1 V for Ti", "note": "As the cell repeats, its added Y and V atoms form endless sheets of sites under 4 Å apart. By formal charges, its ions' shifts give a polarisation in µC/cm² of 7.5 in r²SCAN+rVV10, 7 in PBEsol and 8.4 in the LDA. Its own record lists a doubt.", "r²SCAN+rVV10": 8.9, "PBEsol": 6.4}, {"member": "1 interstitial H", "note": "By formal charges, its ions' shifts give a polarisation in µC/cm² of 5.8 in r²SCAN+rVV10, 5.7 in PBEsol and 5.7 in the LDA. Its own record lists a doubt.", "r²SCAN+rVV10": 17.8, "PBEsol": 16.8}, {"member": "1 interstitial Li", "note": "By formal charges, its ions' shifts give a polarisation in µC/cm² of 12.8 in r²SCAN+rVV10, 12.6 in PBEsol and 12.7 in the LDA. Its own record lists a doubt.", "r²SCAN+rVV10": 22.1, "PBEsol": 21.7}], "agreement": {"margin": 0.5, "all methods": {"on_each_member's_sign": {"agree": 8, "disagree": 0}, "on_each_pair's_order": {"agree": 13, "disagree": 10, "too_close_to_tell": 5}}, "PBEsol against r²SCAN+rVV10": {"on_each_member's_sign": {"agree": 8, "disagree": 0}, "on_each_pair's_order": {"agree": 25, "disagree": 0, "too_close_to_tell": 3}, "mean_difference": -0.4, "mean_absolute_difference_as_percent_of_the_mean_size": 10.0, "mean_absolute_difference_in_changes_between_members_as_percent_of_their_mean_size": 23.3}}}, {"quantity": "the permittivity between fields of ±1 MV/cm along the most polarisable axis", "methods_and_checks": ["DFT in VASP at 0 K, in small ordered cells, from structures that the learned potential PET-MAD proposed. Each functional has its own relaxations. Of the checks against measurements that bear on such cells, r²SCAN+rVV10 passed none and missed 1, as the members' records say. A doped cell is one arrangement in one shape of cell, either of which can decide the sign of a change."], "members": [{"member": "1 Cl for O", "note": "The field switches it in PBEsol. Its own record lists a doubt.", "r²SCAN+rVV10": 81.9, "PBEsol": 96.9}, {"member": "1 F for O", "note": "Its own record lists a doubt.", "r²SCAN+rVV10": 117.0, "PBEsol": 122.0}, {"member": "1 P for Ti", "note": "As the cell repeats, its added Y and P atoms form endless sheets of sites under 4 Å apart. Its own record lists a doubt.", "r²SCAN+rVV10": 35.2, "PBEsol": 36.0}, {"member": "1 Sb for Ti", "note": "The field switches it in r²SCAN+rVV10 and PBEsol. Its own record lists a doubt.", "r²SCAN+rVV10": 84.4, "PBEsol": 92.6}, {"member": "1 Ta for Ti", "note": "Its own record lists a doubt.", "r²SCAN+rVV10": 52.6, "PBEsol": 57.0}, {"member": "1 V for Ti", "note": "As the cell repeats, its added Y and V atoms form endless sheets of sites under 4 Å apart. The field switches it in r²SCAN+rVV10. Its own record lists a doubt.", "r²SCAN+rVV10": 99.4, "PBEsol": 99.6}, {"member": "1 interstitial H", "note": "Its own record lists a doubt.", "r²SCAN+rVV10": 72.0, "PBEsol": 75.6}, {"member": "1 interstitial Li", "note": "The field switches it in r²SCAN+rVV10 and PBEsol. Its own record lists a doubt.", "r²SCAN+rVV10": 107.0, "PBEsol": 118.0}], "agreement": {"margin": 2.7, "all methods": {"on_each_member's_sign": {"agree": 8, "disagree": 0}, "on_each_pair's_order": {"agree": 24, "disagree": 3, "too_close_to_tell": 1}}, "PBEsol against r²SCAN+rVV10": {"on_each_member's_sign": {"agree": 8, "disagree": 0}, "on_each_pair's_order": {"agree": 26, "disagree": 0, "too_close_to_tell": 2}, "mean_difference": 6.02, "mean_absolute_difference_as_percent_of_the_mean_size": 7.4, "mean_absolute_difference_in_changes_between_members_as_percent_of_their_mean_size": 18.2}}}, {"quantity": "the gap, in eV", "methods_and_checks": ["DFT in VASP at 0 K, in small ordered cells, from structures that the learned potential PET-MAD proposed. Each functional has its own relaxations, but for the hybrids and any G₀W₀, which are on the r²SCAN+rVV10 structures. Of the checks against measurements that bear on such cells, HSE06 passed 1 and missed none, as the members' records say. A doped cell is one arrangement in one shape of cell, either of which can decide the sign of a change."], "members": [{"member": "1 Cl for O", "note": "Its own record lists a doubt.", "r²SCAN+rVV10": 2.7, "PBEsol": 2.29, "HSE06": 3.87, "dielectric-dependent hybrid": 3.83}, {"member": "1 F for O", "note": "Its own record lists a doubt.", "r²SCAN+rVV10": 2.51, "PBEsol": 2.12, "HSE06": 3.65, "dielectric-dependent hybrid": 3.66}, {"member": "1 P for Ti", "note": "As the cell repeats, its added Y and P atoms form endless sheets of sites under 4 Å apart. Its own record lists a doubt.", "r²SCAN+rVV10": 2.61, "PBEsol": 2.22, "HSE06": 3.79, "dielectric-dependent hybrid": 3.84}, {"member": "1 Sb for Ti", "note": "Its own record lists a doubt.", "r²SCAN+rVV10": 2.6, "PBEsol": 2.22, "HSE06": 3.81, "dielectric-dependent hybrid": 3.87}, {"member": "1 Ta for Ti", "note": "Its own record lists a doubt.", "r²SCAN+rVV10": 2.52, "PBEsol": 2.12, "HSE06": 3.66, "dielectric-dependent hybrid": 3.67}, {"member": "1 V for Ti", "note": "As the cell repeats, its added Y and V atoms form endless sheets of sites under 4 Å apart. Its own record lists a doubt.", "r²SCAN+rVV10": 2.1, "PBEsol": 1.84, "HSE06": 3.24, "dielectric-dependent hybrid": 3.23}, {"member": "1 interstitial H", "note": "Its own record lists a doubt.", "r²SCAN+rVV10": 2.63, "PBEsol": 2.23, "HSE06": 3.8, "dielectric-dependent hybrid": 3.78}, {"member": "1 interstitial Li", "note": "Its own record lists a doubt.", "r²SCAN+rVV10": 2.16, "PBEsol": 1.8, "HSE06": 3.29, "dielectric-dependent hybrid": 3.32}], "agreement": {"margin": 0.02, "all methods": {"on_each_member's_sign": {"agree": 8, "disagree": 0}, "on_each_pair's_order": {"agree": 20, "disagree": 4, "too_close_to_tell": 4}}, "PBEsol against r²SCAN+rVV10": {"on_each_member's_sign": {"agree": 8, "disagree": 0}, "on_each_pair's_order": {"agree": 23, "disagree": 1, "too_close_to_tell": 4}, "mean_difference": -0.374, "mean_absolute_difference_as_percent_of_the_mean_size": 15.1, "mean_absolute_difference_in_changes_between_members_as_percent_of_their_mean_size": 18.9}, "HSE06 against r²SCAN+rVV10": {"on_each_member's_sign": {"agree": 8, "disagree": 0}, "on_each_pair's_order": {"agree": 24, "disagree": 0, "too_close_to_tell": 4}, "mean_difference": 1.16, "mean_absolute_difference_as_percent_of_the_mean_size": 46.8, "mean_absolute_difference_in_changes_between_members_as_percent_of_their_mean_size": 12.7}, "dielectric-dependent hybrid against r²SCAN+rVV10": {"on_each_member's_sign": {"agree": 8, "disagree": 0}, "on_each_pair's_order": {"agree": 22, "disagree": 2, "too_close_to_tell": 4}, "mean_difference": 1.17, "mean_absolute_difference_as_percent_of_the_mean_size": 47.3, "mean_absolute_difference_in_changes_between_members_as_percent_of_their_mean_size": 21.8}}}]}